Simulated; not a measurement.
{"formula": "TaMnRuPt", "space_group": "Pmmm", "property": "magnetic ground state among collinear orders", "method": {"name": "r²SCAN", "program": "dft", "known_error": "On metals of V to Ni other than oxides and halides in our tests, it told rightly whether a magnet has a net moment or is an antiferromagnet in 82 of 96, made strong magnets' net moments 14% too large on average, and gave moments to 13 of 22 that have no magnetic order. Its competing phases and elements may have used any of our builds. Put on one zero, their energies agreed within 0.13 meV per atom in nine of ten, but about one magnetic run in fifty ended in another state."}, "notes": ["The moments are spins alone, and a site's is that within a sphere whose radius is about 0.4 of its atom's shortest bond.", "The values with spin–orbit coupling rest on a further run, with no atom moved and the spins started along c. All the others leave it out.", "Plain r²SCAN's moments in the antiferromagnetic metals that we tested were about right where the measured ones are large, but 1 to 2 μB too high where those are about 2 μB or less. Plain r²SCAN also gives moments, small or large, to many metals that have no magnetic order."], "caution": "Some of these results are doubtful; see the notes after them.", "structure": {"cell": {"a": 3.641, "b": 3.923, "c": 4.191}, "sites": [["Ta", "1a", 0, 0, 0], ["Mn", "1g", 0, 0.5, 0.5], ["Ru", "1f", 0.5, 0.5, 0], ["Pt", "1d", 0.5, 0, 0.5]], "relaxed_in": "r²SCAN", "starting_structure": "a calculated one from the Alexandria database"}, "values": {"magnetic_order": "antiferromagnetic", "kind_of_order_is_decided_in_this_method": true, "net_moment_μB_per_formula_unit": 0.0, "site_moments_μB": {"Ta": [0.27, -0.27, 0.0], "Mn": [3.63, -3.63], "Ru": [0.31, -0.31, 0.0], "Pt": [0.1, -0.1]}, "with_spin_orbit": {"sizes_of_spin_moments_μB": {"Ta": {"from": 0.0, "to": 0.27}, "Mn": 3.62, "Ru": {"from": 0.0, "to": 0.3}}}, "without_it_on_the_same_k_points": {"sizes_of_spin_moments_μB": {"Ta": {"from": 0.0, "to": 0.28}, "Mn": 3.63, "Ru": {"from": 0.0, "to": 0.31}}}, "list_of_orders": [{"order": "the ground state's order (spins opposed in none of the Mn–Mn pairs at 3.60 Å, none at 3.97 Å and half at 4.22 Å)", "energy_meV_per_magnetic_atom": -7.4}, {"order": "parallel spins", "energy_meV_per_magnetic_atom": 0}, {"order": "spins opposed in none of the Mn–Mn pairs at 3.60 Å, all at 3.97 Å and all at 4.22 Å", "energy_meV_per_magnetic_atom": 16.5}, {"order": "spins opposed in none of the Mn–Mn pairs at 3.60 Å, none at 3.97 Å and all at 4.22 Å", "energy_meV_per_magnetic_atom": 28}, {"order": "spins opposed in all of the Mn–Mn pairs at 3.60 Å, none at 3.97 Å and all at 4.22 Å", "energy_meV_per_magnetic_atom": 99}]}, "ground_state": {"method": "r²SCAN", "program": "dft", "energy_above_hull_meV_per_atom": 86}, "notes_on_the_results": {"notes": ["By their coarse meshes of k-points, the list's energies can be several meV off.", "Spins are parallel out to 3.92 Å, and opposed in half of the Mn–Mn pairs at 4.19 Å and in none at 5.35 Å. The spins form (001) layers 4.2 Å apart, two up and two down.", "This is the lowest state found from 11 collinear starts. The list's distances and energies, per Mn, are from rougher runs with fewer k-points, on the structure relaxed from parallel spins. With the two compared states relaxed and with the full k-points, this state lies 11.4 meV per Mn below parallel spins. The list leaves out further states, from +54 up.", "In its magnetic order, a distortion shifts atoms by up to 0.02 Å, which is averaged out in the structure that is given."]}}